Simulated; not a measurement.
{"formula": "Li2PbO2", "space_group": "P-1", "property": "electric field gradients and quadrupole couplings", "method": {"name": "r²SCAN", "program": "dft", "known_error": "In our tests on 74 crystals, 83 quadrupole couplings of various elements lay typically 10% from the measured ones, and within 25% four times in five, though small ones can be far off."}, "notes": ["The gradients are for atoms at rest. Vzz is the tensor's principal value of largest size. A coupling is the size of eQVzz/h, for the isotope's tabulated quadrupole moment Q (Stone, IAEA, INDC(NDS)-0833, 2021). A site's number counts its element's sites in the structure's order.", "Spin–orbit coupling is left out, which can move the gradients at and beside Pb. In our tests it moved some heavy elements' by next to nothing, and Bi's in Bi₂Se₃ by over half.", "We haven't compared a gradient at Pb1 and Pb2 with measurement, so the known error doesn't cover it.", "The remaining notes are on the crystal's structure and ground state.", "The gap in r²SCAN is typically 20 to 30% too narrow, by our tests."], "caution": "Some of these results are doubtful; see the notes after them.", "structure": {"cell": {"a": 6.228, "b": 6.808, "c": 7.74, "alpha": 73.25, "beta": 74.89, "gamma": 60.89}, "sites": [["Li", "2i", 0.1648, 0.2497, 0.1572], ["Li", "2i", 0.2, 0.365, 0.4826], ["Li", "2i", 0.2664, 0.5072, 0.8235], ["Li", "2i", 0.3243, 0.5542, 0.1146], ["Pb", "2i", 0.2565, 0.9902, 0.8424], ["Pb", "2i", 0.2649, 0.7615, 0.4526], ["O", "2i", 0.0422, 0.5992, 0.6394], ["O", "2i", 0.0462, 0.7821, 0.9604], ["O", "2i", 0.4507, 0.2807, 1.0075], ["O", "2i", 0.4633, 0.432, 0.3478]], "relaxed_in": "r²SCAN", "starting_structure": "a guess, made by putting other elements into another crystal's structure, and relaxing or resizing it with learned potentials"}, "values": {"sites": {"Li1": {"Vzz_1e21_V_per_m2": 0.44, "asymmetry": 0.32, "Vzz_axis": "at 79° to its shortest bond (to O)", "isotope": "7Li", "quadrupole_coupling_size_MHz": 0.428, "highest_NQR_line_MHz": 0.217}, "Li2": {"Vzz_1e21_V_per_m2": 0.35, "asymmetry": 0.49, "Vzz_axis": "at 72° to its shortest bond (to O)", "isotope": "7Li", "quadrupole_coupling_size_MHz": 0.338, "highest_NQR_line_MHz": 0.176}, "Li3": {"Vzz_1e21_V_per_m2": -0.22, "asymmetry": 0.37, "Vzz_axis": "towards a neighbouring O", "isotope": "7Li", "quadrupole_coupling_size_MHz": 0.217, "highest_NQR_line_MHz": 0.111}, "Li4": {"Vzz_1e21_V_per_m2": 0.21, "asymmetry": 0.48, "Vzz_axis": "at 60° to its shortest bond (to O)", "isotope": "7Li", "quadrupole_coupling_size_MHz": 0.204, "highest_NQR_line_MHz": 0.106}, "Pb1": {"Vzz_1e21_V_per_m2": -45.5, "asymmetry": 0.93}, "Pb2": {"Vzz_1e21_V_per_m2": -51.3, "asymmetry": 0.46}, "O1": {"Vzz_1e21_V_per_m2": 5.99, "asymmetry": 0.05, "isotope": "17O", "quadrupole_coupling_size_MHz": 3.71, "highest_NQR_line_MHz": 1.11}, "O2": {"Vzz_1e21_V_per_m2": -4.44, "asymmetry": 0.78, "isotope": "17O", "quadrupole_coupling_size_MHz": 2.75, "highest_NQR_line_MHz": 0.754}, "O3": {"Vzz_1e21_V_per_m2": 5.71, "asymmetry": 0.12, "isotope": "17O", "quadrupole_coupling_size_MHz": 3.53, "highest_NQR_line_MHz": 1.06}, "O4": {"Vzz_1e21_V_per_m2": -5.39, "asymmetry": 0.9, "isotope": "17O", "quadrupole_coupling_size_MHz": 3.33, "highest_NQR_line_MHz": 0.896}}}, "ground_state": {"method": "r²SCAN", "program": "dft", "energy_above_hull_meV_per_atom": 46, "magnetic_order": "none"}, "notes_on_the_results": {"notes": ["Where the asymmetry is near 1, Vzz's sign and axis say little."]}, "run_times": {"this_property": ["r²SCAN single point with electric field gradients (20 atoms, 168 k-points): 22 s on 16 vCPUs (Intel Xeon)."]}}